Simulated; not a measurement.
{"formula": "CaSi2B2O8", "space_group": "P-1", "property": "phonon spectrum", "method": {"name": "harmonic phonons by finite displacements in r²SCAN", "program": "The DFT code for the forces and phonopy 4.13 for the interpolation, with our own scripts for the force constants and sums", "known_error": "In our tests of r²SCAN on insulators without moments, the highest optical frequency at Γ, without any longitudinal shift, was typically 1.3% from the measured one (91 crystals) and the entropy at 298 K 1.2% (62), with nine in ten within about 6 and 4%, but one soft polar mode was 30% too low."}, "notes": ["The force constants are from frozen waves at 8 distinct wavevectors, on a superlattice that is at least 11 Å across.", "The LO–TO splitting is from Born charges and ε∞ found by perturbation theory with r²SCAN.", "The optical frequencies at Γ are without the shift of the longitudinal modes.", "The sums over the modes are given whether or not the crystal survives to each temperature, and leave out anharmonicity and thermal expansion.", "An instability between the calculated wavevectors could be missed, as could a weak one to a uniform strain.", "The Debye temperature is that of a Debye spectrum with the same mean frequency, and can lie far from the usual one, which rests on the sound waves.", "The dispersion's lines are in the reciprocal axes of the conventional cell, and run from Γ up to the wave that doubles the primitive cell. A point with * is interpolated, which is least sure for the lowest branches, and can make a real mode imaginary. At ζ = 0 the longitudinal modes have their shift for that direction.", "Wavevectors q are in the reciprocal axes of the conventional cell.", "The remaining notes are on the crystal's structure and ground state.", "The gap in r²SCAN is typically 20 to 30% too narrow, by our tests."], "values": {"has_imaginary_modes": false, "highest_frequency_cm-1": 1265, "optical_frequencies_at_gamma_cm-1": [96, 119, 166, 190, 203, 218, 222, 249, 267, 285, 294, 298, 323, 327, 328, 337, 353, 358, 368, 376, 395, 404, 408, 413, 428, 436, 439, 459, 475, 479, 501, 506, 514, 530, 539, 553, 556, 559, 562, 580, 597, 613, 633, 635, 643, 644, 663, 680, 686, 692, 723, 742, 757, 761, 780, 795, 804, 828, 829, 845, 858, 870, 878, 916, 917, 954, 971, 997, 1002, 1030, 1036, 1049, 1099, 1160, 1220], "highest_longitudinal_frequency_at_gamma_cm-1": 1264, "frequencies_at_zone_boundary_cm-1": {"q = (1/2, 0, 0)": [87, 100, 159, 168, 174, 188, 199, 204, 222, 231, 248, 254, 274, 276, 282, 300, 307, 317, 342, 361, 372, 374, 381, 398, 403, 413, 427, 432, 435, 446, 453, 469, 479, 480, 515, 517, 540, 542, 551, 563, 564, 566, 592, 602, 602, 631, 640, 648, 667, 681, 697, 708, 714, 728, 729, 743, 754, 765, 791, 797, 833, 838, 844, 848, 897, 897, 947, 958, 962, 976, 987, 994, 1036, 1048, 1133, 1135, 1177, 1195], "q = (1/2, 1/2, 0)": [89, 106, 156, 169, 177, 184, 197, 199, 212, 226, 231, 246, 268, 286, 300, 308, 329, 353, 357, 366, 370, 371, 387, 389, 398, 402, 418, 426, 435, 437, 449, 465, 475, 498, 513, 521, 530, 540, 555, 559, 575, 578, 587, 601, 608, 614, 646, 660, 679, 691, 693, 694, 706, 713, 730, 741, 744, 774, 786, 789, 816, 831, 856, 856, 869, 871, 941, 956, 986, 1009, 1017, 1018, 1040, 1040, 1083, 1109, 1178, 1218], "q = (0, 1/2, 1/2)": [91, 101, 162, 176, 184, 201, 208, 210, 215, 240, 254, 258, 263, 288, 291, 324, 327, 332, 345, 353, 360, 372, 379, 390, 399, 412, 413, 424, 431, 436, 463, 464, 476, 496, 508, 515, 529, 538, 543, 559, 573, 578, 607, 610, 617, 625, 634, 654, 670, 682, 683, 697, 698, 715, 727, 735, 754, 764, 802, 806, 833, 845, 860, 865, 888, 900, 916, 936, 961, 970, 986, 1018, 1018, 1038, 1093, 1122, 1212, 1222], "q = (1/2, 1/2, 1/2)": [92, 106, 160, 177, 181, 186, 208, 210, 234, 240, 254, 255, 278, 291, 292, 317, 320, 332, 339, 343, 358, 369, 377, 379, 385, 411, 418, 419, 431, 437, 449, 463, 488, 491, 496, 527, 534, 541, 555, 557, 586, 590, 598, 604, 618, 628, 633, 655, 680, 690, 708, 709, 712, 720, 724, 739, 753, 757, 762, 790, 808, 811, 845, 855, 867, 890, 938, 971, 980, 1008, 1013, 1021, 1038, 1046, 1072, 1098, 1182, 1237], "q = (1/2, 0, 1/2)": [94, 102, 168, 169, 179, 180, 203, 212, 226, 233, 238, 256, 265, 273, 299, 299, 331, 331, 343, 350, 367, 370, 380, 390, 408, 408, 420, 425, 428, 450, 459, 462, 465, 500, 519, 519, 527, 537, 540, 568, 573, 588, 590, 592, 607, 624, 632, 648, 672, 683, 690, 703, 717, 731, 734, 747, 761, 765, 786, 793, 827, 829, 856, 866, 886, 886, 945, 951, 971, 980, 987, 1014, 1042, 1049, 1052, 1137, 1194, 1221], "q = (0, 1/2, 0)": [96, 98, 154, 174, 181, 186, 187, 205, 221, 225, 234, 243, 263, 286, 305, 310, 324, 333, 353, 369, 379, 386, 388, 392, 395, 406, 407, 419, 434, 443, 457, 461, 488, 510, 511, 527, 533, 534, 542, 558, 575, 586, 592, 608, 610, 628, 632, 643, 652, 671, 673, 701, 708, 711, 727, 766, 771, 792, 799, 818, 821, 833, 855, 861, 892, 907, 914, 921, 964, 968, 1011, 1025, 1040, 1060, 1068, 1105, 1186, 1216], "q = (0, 0, 1/2)": [105, 111, 129, 131, 137, 147, 195, 203, 214, 225, 232, 257, 284, 291, 304, 318, 327, 338, 347, 355, 363, 370, 375, 388, 402, 408, 412, 426, 432, 448, 452, 460, 472, 481, 496, 524, 540, 544, 549, 560, 571, 575, 598, 608, 618, 632, 636, 653, 657, 666, 696, 698, 721, 731, 734, 754, 784, 786, 796, 808, 825, 831, 848, 848, 875, 886, 910, 927, 967, 974, 986, 1010, 1031, 1046, 1048, 1132, 1226, 1237]}, "dispersion_cm-1": {"(ζ, 0, 0)": {"ζ = 0": [0, 0, 0, 96, 119, 166, 190, 207, 222, 238, 256, 267, 285, 294, 298, 324, 327, 333, 337, 353, 358, 374, 376, 398, 404, 410, 413, 429, 436, 459, 464, 475, 480, 501, 506, 514, 530, 539, 553, 558, 559, 574, 580, 598, 626, 635, 635, 644, 662, 680, 680, 692, 720, 723, 743, 761, 775, 780, 797, 804, 828, 833, 858, 863, 878, 886, 916, 950, 962, 971, 1002, 1006, 1036, 1049, 1096, 1150, 1164, 1220], "ζ = 1/4*": [72, 89, 105, 126, 140, 173, 194, 204, 218, 238, 247, 262, 278, 288, 303, 307, 313, 334, 340, 353, 364, 373, 383, 392, 395, 418, 426, 430, 439, 447, 468, 473, 485, 490, 493, 515, 531, 545, 550, 558, 559, 581, 589, 600, 611, 627, 641, 648, 667, 681, 690, 697, 717, 729, 735, 742, 766, 777, 790, 796, 829, 842, 850, 863, 884, 890, 930, 953, 962, 980, 994, 996, 1039, 1046, 1111, 1148, 1167, 1210], "ζ = 1/2": [87, 100, 159, 168, 174, 188, 199, 204, 222, 231, 248, 254, 274, 276, 282, 300, 307, 317, 342, 361, 372, 374, 381, 398, 403, 413, 427, 432, 435, 446, 453, 469, 479, 480, 515, 517, 540, 542, 551, 563, 564, 566, 592, 602, 602, 631, 640, 648, 667, 681, 697, 708, 714, 728, 729, 743, 754, 765, 791, 797, 833, 838, 844, 848, 897, 897, 947, 958, 962, 976, 987, 994, 1036, 1048, 1133, 1135, 1177, 1195]}, "(0, ζ, 0)": {"ζ = 0": [0, 0, 0, 96, 119, 166, 190, 208, 219, 222, 267, 267, 294, 298, 309, 324, 327, 337, 353, 356, 368, 376, 387, 404, 407, 413, 413, 434, 436, 459, 460, 475, 498, 501, 514, 519, 530, 539, 553, 557, 559, 562, 580, 606, 614, 633, 635, 644, 649, 663, 680, 692, 723, 741, 751, 761, 770, 780, 799, 804, 828, 833, 848, 858, 878, 916, 917, 948, 954, 971, 1002, 1016, 1036, 1049, 1079, 1105, 1178, 1220], "ζ = 1/4*": [71, 95, 104, 122, 138, 173, 199, 202, 215, 231, 249, 268, 281, 289, 305, 316, 329, 337, 350, 368, 373, 375, 383, 394, 400, 411, 414, 427, 438, 445, 465, 480, 485, 504, 518, 519, 526, 539, 545, 558, 564, 568, 596, 605, 615, 624, 636, 651, 653, 665, 671, 691, 711, 733, 738, 766, 772, 792, 798, 807, 824, 833, 853, 857, 887, 906, 917, 935, 959, 970, 1009, 1023, 1038, 1048, 1078, 1104, 1181, 1218], "ζ = 1/2": [96, 98, 154, 174, 181, 186, 187, 205, 221, 225, 234, 243, 263, 286, 305, 310, 324, 333, 353, 369, 379, 386, 388, 392, 395, 406, 407, 419, 434, 443, 457, 461, 488, 510, 511, 527, 533, 534, 542, 558, 575, 586, 592, 608, 610, 628, 632, 643, 652, 671, 673, 701, 708, 711, 727, 766, 771, 792, 799, 818, 821, 833, 855, 861, 892, 907, 914, 921, 964, 968, 1011, 1025, 1040, 1060, 1068, 1105, 1186, 1216]}, "(0, 0, ζ)": {"ζ = 0": [0, 0, 0, 119, 144, 166, 190, 203, 219, 222, 249, 267, 294, 298, 299, 323, 327, 337, 343, 353, 359, 372, 376, 396, 404, 411, 413, 435, 436, 447, 459, 475, 486, 501, 514, 520, 531, 539, 553, 556, 559, 571, 580, 598, 619, 635, 641, 644, 645, 680, 683, 692, 723, 728, 749, 761, 769, 780, 799, 804, 828, 837, 846, 858, 878, 881, 916, 919, 966, 971, 1002, 1002, 1036, 1044, 1049, 1131, 1220, 1239], "ζ = 1/4*": [65, 69, 100, 123, 151, 164, 179, 201, 214, 220, 244, 263, 284, 294, 314, 321, 327, 337, 341, 351, 362, 374, 378, 391, 402, 409, 419, 429, 436, 445, 461, 462, 476, 489, 498, 521, 537, 544, 554, 556, 568, 575, 590, 598, 618, 632, 644, 650, 658, 662, 679, 711, 719, 731, 740, 761, 770, 781, 798, 807, 827, 837, 847, 851, 875, 887, 914, 920, 967, 972, 992, 1008, 1033, 1044, 1050, 1131, 1223, 1238], "ζ = 1/2": [105, 111, 129, 131, 137, 147, 195, 203, 214, 225, 232, 257, 284, 291, 304, 318, 327, 338, 347, 355, 363, 370, 375, 388, 402, 408, 412, 426, 432, 448, 452, 460, 472, 481, 496, 524, 540, 544, 549, 560, 571, 575, 598, 608, 618, 632, 636, 653, 657, 666, 696, 698, 721, 731, 734, 754, 784, 786, 796, 808, 825, 831, 848, 848, 875, 886, 910, 927, 967, 974, 986, 1010, 1031, 1046, 1048, 1132, 1226, 1237]}}, "density_of_states": {"bin_width_cm-1": 100, "percent_of_modes": [2, 7, 10, 12, 12, 12, 10, 10, 8, 6, 6, 2, 2]}, "mean_frequency_cm-1": 579, "mean_frequency_by_element_cm-1": {"Ca": 183, "Si": 514, "B": 820, "O": 585}, "debye_temperature_of_the_mean_frequency_K": 1111, "widest_gap_cm-1": 10, "branch_groups": [{"branches": 76, "range_cm-1": [0, 1150], "kinetic_energy_percent": {"O": 62, "Si": 16, "B": 14}}, {"branches": 2, "range_cm-1": [1160, 1265], "kinetic_energy_percent": {"B": 59, "O": 39}}], "zero_point_energy_meV_per_atom": 107.7, "vibrational_free_energy_meV_per_atom": {"50 K": 108, "100 K": 107, "200 K": 104, "298 K": 95, "600 K": 43, "1000 K": -77}, "vibrational_entropy_J_per_K_mol_atoms": {"50 K": 0.3, "100 K": 1.6, "200 K": 5.7, "298 K": 10.4, "600 K": 22.8, "1000 K": 34.1}, "isochoric_heat_capacity_J_per_K_mol_atoms": {"50 K": 0.8, "100 K": 3.3, "200 K": 9.3, "298 K": 14.0, "600 K": 20.8, "1000 K": 23.3}, "isochoric_specific_heat_at_298_K_J_per_g_K": 0.741, "mean_on_site_force_constant_N_per_m": {"Ca": 103, "Si": 539, "B": 482, "O": 378}, "rms_displacement_along_one_axis_at_298_K_Å": {"Ca": 0.096, "Si": 0.055, "B": 0.061, "O": 0.06}, "rms_displacement_along_one_axis_at_0_K_Å": {"Ca": 0.053, "Si": 0.04, "B": 0.05, "O": 0.048}, "rms_displacement_by_axis_at_298_K_Å": {"Ca": {"a": 0.073, "b": 0.074, "c": 0.131}, "Si": {"a": 0.055, "b": 0.057, "c": 0.052}, "B": {"a": 0.057, "b": 0.062, "c": 0.061}, "O": {"a": 0.06, "b": 0.061, "c": 0.059}}}, "measured": ["Measured on CaB2Si2O8 (Pnma): Debye temperature 723 K (single crystal, from elastic constants, mean sound speed from measured single-crystal elastic constants).", "Measured on CaSi2(BO4)2 (Pnma): highest zone-centre phonon 1175 cm⁻¹ (Raman).", "Measured on CaB2Si2O8 (Pnma): standard entropy 155.3 J/(mol K) (298.15 K, evaluated compilation).", "Measured on CaB2Si2O8 (Pnma): standard entropy 11.95 J/(K·mol of atoms) (298.15 K, evaluated compilation)."], "structure": {"cell": {"a": 5.65, "b": 5.676, "c": 7.011, "alpha": 104.13, "beta": 90.91, "gamma": 95.82}, "sites": [["Ca", "2i", 0.0822, 0.3171, 0.2211], ["Si", "2i", 0.3152, 0.8254, 0.5109], ["Si", "2i", 0.4344, 0.9054, 0.1564], ["B", "2i", 0.0576, 0.2036, 0.7691], ["B", "2i", 0.3829, 0.5268, 0.7759], ["O", "2i", 0.0406, 0.7621, 0.4113], ["O", "2i", 0.1295, 0.8798, 0.109], ["O", "2i", 0.1906, 0.4353, 0.8792], ["O", "2i", 0.2422, 0.0202, 0.7376], ["O", "2i", 0.3014, 0.5797, 0.6021], ["O", "2i", 0.3873, 0.074, 0.3947], ["O", "2i", 0.4276, 0.6434, 0.2571], ["O", "2i", 0.4897, 0.2103, 0.0829]], "relaxed_in": "r²SCAN", "starting_structure": "a calculated one from the Materials Cloud three-dimensional crystals database, as copied in the data set Massive Atomic Diversity"}, "ground_state": {"method": "r²SCAN", "program": "dft", "energy_above_hull_meV_per_atom": 159, "magnetic_order": "none"}, "notes_on_the_results": {"notes": ["The zone's boundary is listed only where a wave doubles the cell. The softest mode there has 98% of its kinetic energy on Ca, and moves the atoms mostly along c. Ca moves furthest.", "The remaining notes are on the crystal's structure and ground state.", "The crystal lies 159 meV per atom above another structure of this formula, a measured one (COD 9011472) in space group Pnma."]}, "run_times": {"this_property": ["r²SCAN single point, 352 runs: from 5 s (26 atoms, 4×4×4 k-mesh) to 33 s (52 atoms, 32 k-points) on 16 vCPUs, summing to 86 min.", "r²SCAN DFPT permittivity and Born charges with their ground state (26 atoms, 48 k-points, further k-points of its own for the field's response): 11 s on 16 vCPUs (AMD EPYC).", "phonopy, phonon spectrum and thermal properties from given force constants (26 atoms): 15 s on 4 vCPUs (AMD EPYC).", "phonopy, phonon density of states from given force constants (26 atoms): 7 s on 4 vCPUs (AMD EPYC).", "phonopy, phonon dispersion from given force constants (26 atoms): 2 s on 4 vCPUs (AMD EPYC).", "Together these used 23 vCPU-hours."]}}